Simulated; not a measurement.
{"formula": "SrAg3As2", "space_group": "C2/m", "property": "plasma frequency and Fermi velocity", "method": {"name": "r²SCAN", "program": "The DFT code and BoltzTraP2 26.3.1", "known_error": "In our tests on 28 metals, its plasma frequencies missed the measured ones by 13% in the median and were mostly too high, most of all in the magnets Fe and FeSn, at 1.7 and 2.6 times the measured."}, "notes": ["BoltzTraP2 interpolated the bands from 262 irreducible k-points. The sums over the Fermi surface are at 300 K, without spin–orbit coupling. The plasma frequency is Drude's, unscreened. All electrons are taken to have one mean free path λ, which isn't calculated. Correlations that make electrons heavier are left out."], "structure": {"cell": {"a": 16.483, "b": 4.393, "c": 7.915, "beta": 115.71}, "sites": [["Sr", "4i", 0.1444, 0, 0.0617], ["Ag", "4i", 0.0538, 0, 0.3945], ["Ag", "4i", 0.3112, 0, 0.559], ["Ag", "4i", 0.4001, 0, 0.3186], ["As", "4i", 0.2012, 0, 0.7215], ["As", "4i", 0.4829, 0, 0.8274]], "relaxed_in": "r²SCAN", "starting_structure": "a calculated one from the Alexandria database"}, "values": {"plasma_frequency_eV": 2.27, "rms_fermi_velocity_1e5_m_per_s": 4.29, "resistivity_times_mean_free_path_1e-16_ohm_m2": 46.9, "lowest_plasma_frequency_eV": 1.37, "highest_plasma_frequency_eV": 2.78, "resistivity_times_mean_free_path_along_best_axis_1e-16_ohm_m2": 34.9, "resistivity_times_mean_free_path_along_worst_axis_1e-16_ohm_m2": 91.6}, "ground_state": {"method": "r²SCAN", "program": "dft", "energy_above_hull_meV_per_atom": 29, "magnetic_order": "none"}, "notes_on_the_results": {"notes": ["The plasma frequency is 2.78 eV along b, 2.43 at 12° from c and 1.37 at 12° from the normal to the bc plane, with a root mean square of 2.27. On their own k-mesh, these sums have 0.23 states per eV and atom at the Fermi level.", "The resistivity times λ is 34.9 × 10⁻¹⁶ Ω m² along b, 41.0 at 12° from the normal to the ab plane and 91.6 at 12° from a, with a harmonic mean of 46.9."]}, "run_times": {"this_property": ["r²SCAN single point with band energies, 3 runs (12 atoms, 200 k-points): from 14 s (bands at 85 k-points) to 21 s (bands at 320 k-points) on 16 vCPUs (AMD EPYC), summing to 56 s.", "BoltzTraP2, band interpolation and Boltzmann transport, 2 runs (12 atoms, 4 bands): 3 s (262 irreducible k-points) and 4 s (85 irreducible k-points) on 4 vCPUs (Intel Xeon).", "Together these used 15 vCPU-minutes."]}}